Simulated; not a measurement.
{"formula": "LiCaAlF6", "space_group": "P-31c", "property": "relaxed structure and formation energy", "method": {"name": "r²SCAN", "program": "dft", "known_error": "On oxides and halides in our tests, it missed measured formation enthalpies by 0.07 eV per atom and volumes by 1% on average. Its competing phases and elements may have used any of our builds. Put on one zero, their energies agreed within 0.13 meV per atom in nine of ten, but about one magnetic run in fifty ended in another state."}, "notes": ["A learned potential took the relaxation's first steps, and DFT finished it. No distortion of lower symmetry was looked for, except any that an order of spins or orbitals brings, so the crystal may be unstable against one.", "The hull is built from a list of measured and predicted phases of these elements, in the same method. Most of those were relaxed by a learned potential and then loosely by DFT, which in a few left the potential's cell as it was.", "The formation energy is relative to bcc Li, fcc Ca, fcc Al and F₂ molecules.", "Our list of phases has no other structure of this formula, so none was compared.", "The gap of a halide in r²SCAN is typically 25 to 35% too narrow, by our tests."], "values": {"formation_energy_eV_per_atom": -3.867, "energy_above_hull_meV_per_atom": 0, "cohesive_energy_eV_per_atom": 5.26, "band_gap_eV": 8.81, "gap_is_direct": false, "least_direct_gap_eV": 8.85, "density_g_per_cm3": 3.0, "volume_Å3_per_atom": 11.55, "magnetic_order": "none", "dimensions_of_bonding": 3, "is_polar": false, "nearest_neighbours_Å": {"Al–F": 1.81, "Li–F": 1.99, "Ca–F": 2.28}, "neighbours": {"Li": "6 F at 1.99 Å [LiF₆ octahedron, angles 77 to 96°]", "Ca": "6 F at 2.28 Å [CaF₆ octahedron, angles 87 to 93°]", "Al": "6 F at 1.81 Å [AlF₆ octahedron]", "F": "1 Al at 1.81 Å, 1 Li at 1.99 Å and 1 Ca at 2.28 Å"}, "shortest_distances_of_other_pairs_Å": {"Li–Al": 2.88, "Li–Ca": 3.76, "Ca–Al": 3.76}, "lowest_mixture_of_other_formulas": [{"formula": "Li3AlF6", "space_group": "C2/c", "share_of_atoms": 0.37, "formation_energy_eV_per_atom": -3.476, "structure_is_from": "the Materials Project"}, {"formula": "CaF2", "space_group": "Fm-3m", "share_of_atoms": 0.333, "formation_energy_eV_per_atom": -4.245, "structure_is_from": "the Materials Project"}, {"formula": "AlF3", "space_group": "R-3c", "share_of_atoms": 0.296, "formation_energy_eV_per_atom": -3.87, "structure_is_from": "the Materials Project"}], "energy_above_that_mixture_meV_per_atom": -18}, "measured": ["Measured at an unlisted temperature: a = 5.007 Å and c = 9.642 Å (Crystallography Reports 38, 446, 1993; COD 9012618). The relaxed volume is 0.7% smaller. In the measured cell, the relaxed fractional coordinates put every atom within 0.02 Å of its measured place.", "The measured band gap is 12.65 eV, between 10 and 300 K, from reflection and excitation spectra, on a high-purity crystal, taken here to be of the form with space group P-31c (Kirm et al., 2005).", "A measured gap includes the effects of vibrations and of spin–orbit coupling, which usually narrow it, and an optical one is lower again by the exciton's binding. Where the gap is indirect, a value that isn't said to be direct or indirect may be the lowest direct gap.", "Measured: band gap 12.65 eV (Li2ZrF6 type).", "Measured: density 2.99 g/cm³ (trigonal, 300 K).", "Measured: optical gap 11.07 eV (VUV absorption edge at 112 nm).", "Measured: optical gap 10.7 eV (optical absorption edge).", "Measured: volume 11.63 Å³/atom (diffraction)."], "structure": {"cell": {"a": 4.987, "c": 9.653}, "sites": [["Li", "2c", "1/3", "2/3", 0.25], ["Ca", "2b", 0, 0, 0], ["Al", "2d", "2/3", "1/3", 0.25], ["F", "12i", 0.0284, 0.3755, 0.6434]], "relaxed_in": "r²SCAN", "before_relaxation": {"source": "a measured one from the Crystallography Open Database", "space_group": "P-31c", "cell": {"a": 5.007, "c": 9.642}, "sites": [["Li", "2c", "1/3", "2/3", 0.25], ["Ca", "2b", 0, 0, 0], ["Al", "2d", "2/3", "1/3", 0.25], ["F", "12i", 0.0311, 0.3769, 0.6434]]}}, "notes_on_the_results": {"notes": ["Through its 6 F, Li shares edges with 3 Al, and corners with 6 Ca. Through its 6 F, Ca shares corners with 6 Li and 6 Al. Through its 6 F, Al shares edges with 3 Li, and corners with 6 Ca.", "The relaxed crystal is itself among the listed phases, one from the Materials Project, and the Materials Project or the COD lists a sample in its space group.", "No moments survive from a start with parallel spins.", "The band gap is indirect, from a point near k = (0.24, 0.19, 0.04) to Γ. The least direct gap lies at Γ. Here k is in the reciprocal axes of the conventional cell."]}, "run_times": {"relaxation_and_ground_state": ["r²SCAN single point, 2 runs (18 atoms): 12 s (48 k-points, spin-polarised) and 15 s (256 k-points) on 4 vCPUs (Intel Xeon).", "r²SCAN relaxation (18 atoms, 48 k-points, 5 steps): 11 s on 4 vCPUs (Intel Xeon).", "r²SCAN single point with band energies, 2 runs (18 atoms, 48 k-points): 12 s (bands at 22 k-points) and 16 s (bands at 55 k-points) on 4 vCPUs (Intel Xeon).", "Together these used 4.4 vCPU-minutes."]}}